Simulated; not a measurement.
{"formula": "Na2MoO4", "space_group": "Fd-3m", "property": "the electronic and static permittivities, Born charges and optical vibrations at Γ", "method": {"name": "the dielectric response, starting from the crystal as relaxed in HSEsol", "program": "our DFT code", "run_in": "HSEsol", "as_run": ["Our DFT code calculated the response to a field and the vibrations at Γ by perturbation theory in HSEsol, for the relaxed crystal. The force constants come from a coarser k-mesh than usual, and are corrected by the change that r²SCAN shows between the two."], "by_quantity": ["birefringence: HSEsol, of the electrons alone, at long wavelengths; in size", "refractive index: HSEsol, of the electrons alone, at long wavelengths"], "in_general": "Perturbation theory gives the electronic permittivity and, except in most magnets, the Born charges. Where it can't take the ground state's functional, another stands in. Harmonic vibrations give the ions' part. Against measurements, r²SCAN's electronic permittivity was typically 5% off (HSE06's 2%), at worst 31% high or 66% low, and the top frequency 3%. Across 120 crystals, r²SCAN's static permittivity was typically 4% off below 20, and 21% above. Our DFT code gives the electrons' response and force constants. A repeat uses VASP. Our own scripts take slopes where runs give only forces or Berry phases, impose symmetry and sum rules, find the modes, and apply Gonze and Lee's formulas."}, "notes": ["Our DFT code calculated the response to a field and the vibrations at Γ by perturbation theory in HSEsol, for the relaxed crystal. The force constants come from a coarser k-mesh than usual, and are corrected by the change that r²SCAN shows between the two."], "values": {"electronic_permittivity": 2.75, "static_permittivity": 6.2, "refractive_index": 1.657, "birefringence": 0, "lowest_optical_vibration_at_Γ_in_cm⁻¹": 118, "highest_vibration_at_Γ_without_the_longitudinal_shift_in_cm⁻¹": 951, "highest_vibration_at_Γ_with_the_longitudinal_shift_in_cm⁻¹": 951}, "structure": {"origin_choice": 2, "cell": {"a": 9.027}, "sites": [["Na", "16c", 0, 0, 0], ["Mo", "8b", 0.375, 0.375, 0.375], ["O", "32e", 0.2628, 0.2628, 0.2628]], "relaxed_in": "HSEsol", "starting_structure": "a measured one from the Crystallography Open Database"}, "notes_on_the_results": {"notes": ["Electronic permittivity ε∞, with the ions held: 2.75. Well below the gap and above the vibrations, the mean gives a refractive index of 1.657.", "Born charges in e, as means over directions: Na +1.25 (principal values +0.77, +1.49 and +1.49), Mo +3.56, O −1.52 (principal values −2.75, −0.90 and −0.90).", "Static permittivity, with the ions free and the cell held: 6.23. Of the 3.48 that the ions add to the mean, 1.43 comes from the vibration at 223 cm⁻¹ (kinetic energy 93% Na), 1.04 from that at 176 cm⁻¹ (80% Na and 16% Mo) and 0.55 from that at 863 cm⁻¹ (78% O and 22% Mo). The polar vibrations' mean frequency, weighted by what each adds and taken over inverse squares, is 226 cm⁻¹.", "Optical vibrations at Γ, without the longitudinal shift, in cm⁻¹: 118 (×3), 124 (×3), 171 (×3), 176* (×3), 200 (×2), 223* (×3), 237 (×3), 285, 314 (×2), 315* (×3), 383 (×2), 395 (×3), 842 (×3), 863* (×3), 945, 951. Those marked * are infrared-active. The lowest one's kinetic energy is 68% Mo and 32% O, and the highest one's 100% O. With the field that a long polar wave brings, the highest frequency in any direction is 951 cm⁻¹, and that vibration's kinetic energy is 79% O and 21% Mo."]}, "run_times": {"this_calculation": ["Our DFT code, HSEsol DFPT Γ-point phonons with their ground state (14 atoms, 3×3×3 k-mesh): 1.7 min on 16 vCPUs (AMD EPYC).", "Our DFT code, r²SCAN DFPT Γ-point phonons with their ground state (14 atoms, 3×3×3 k-mesh): 39 s on 4 vCPUs (AMD EPYC).", "Our DFT code, r²SCAN DFPT Γ-point phonons with their ground state (14 atoms, 4×4×4 k-mesh): 19 s on 16 vCPUs (AMD EPYC).", "Our DFT code, HSEsol single point (14 atoms, 16 k-points): 13 s on 16 vCPUs (AMD EPYC).", "Our DFT code, HSEsol DFPT permittivity and Born charges with their ground state (14 atoms, 16 k-points): 22 s on 16 vCPUs (AMD EPYC).", "Together these used 44 vCPU-minutes."]}}